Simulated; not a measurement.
{"formula": "CuNi2Br6", "space_group": "P-1", "property": "refractive index and optical absorption", "method": {"name": "r²SCAN+U+rVV10 by independent particles, moved to HSE06's gap, without excitons, local fields, phonons or spin–orbit coupling", "program": "dft", "known_error": "We have no test on magnets, and in our tests on 54 other crystals with direct gaps over 1.2 eV, it missed the refractive index measured below the gap by 3% on average."}, "notes": ["HSE06 can hold up moments and open a false gap in a compound that is really a metal, as many with one d electron or a mixed valence are.", "The onsets share the error of HSE06's gap. In our tests on 44 magnetic insulators of 3d metals, HSE06 missed the measured gap, mostly an edge of absorption, by 0.7 eV on average, and was usually too wide.", "The remaining notes are on the crystal's structure and ground state.", "r²SCAN binds monovalent Cu in halides too weakly against divalent Cu and the metal, by 0.3 to 0.5 eV for each Cu atom in our tests against measurement. So it makes the real CuCl, CuBr and CuI unstable, and halides with less Cu too stable.", "r²SCAN+U+rVV10 can choose the wrong magnetic order, or give one to a crystal that really has none."], "caution": "Some of these results are doubtful; see the notes after them.", "values": {"refractive_index_at_long_wavelengths": 2.15, "electronic_permittivity": 4.61, "refractive_index_at_589_nm": 2.43, "refractive_index_at_589_nm_by_polarisation": {"at 39° from b": 2.23, "at 36° from c": 2.47, "at 47° from a": 2.59}, "birefringence_at_long_wavelengths": 0.227, "birefringence_at_589_nm": 0.358, "abbe_number": null, "onset_of_direct_absorption_at_1_per_μm_eV": 2.06, "onset_above_band_gap_eV": 0.13, "onset_of_direct_absorption_at_10_per_μm_eV": 2.5, "direct_absorption_at_589_nm_per_μm": 3.2, "efficiency_of_an_ideal_solar_cell_0.5_μm_thick_by_direct_absorption_percent": 19.8}, "structure": {"cell": {"a": 3.696, "b": 7.167, "c": 8.705, "alpha": 73.74, "beta": 89.67, "gamma": 77.55}, "sites": [["Cu", "1a", 0, 0, 0], ["Ni", "2i", 0.3195, 0.3368, 0.6684], ["Br", "2i", 0.0603, 0.9271, 0.2996], ["Br", "2i", 0.2986, 0.4002, 0.3663], ["Br", "2i", 0.3132, 0.2717, 0.9678]], "relaxed_in": "r²SCAN+U+rVV10 (U = 2.4 eV on Ni)", "starting_structure": "a calculated one from the Alexandria database"}, "ground_state": {"method": "r²SCAN+U+rVV10", "program": "dft", "energy_above_hull_meV_per_atom": 16, "magnetic_order": "antiferromagnetic", "kind_of_order_is_decided_in_this_method": false}, "notes_on_the_results": {"notes": ["Every transition is moved up by 1.41 eV, which makes the least direct gap 1.93 eV, as in HSE06. That is also its band gap.", "The transition across r²SCAN+U+rVV10's least direct gap is forbidden or nearly so: its Kane energy 2|p|²/m is under 0.01 eV. No transition at that point up to 3.0 eV higher has a mean Kane energy of 1 eV.", "The polarisations' onsets lie close together: their spread, from where one reaches 1 per μm to where all do, is 0.06 eV.", "Up to 9 eV, the mean ε₂, smoothed by 0.1 eV, has peaks of 1.4 at 2.5 eV, 2.3 at 3.0 eV and 3.5 at 4.6 eV.", "Light of 589 nm lies above the direct gap, so the index there is the real part of a complex one, which we haven't tested and which can change fast with the wavelength. The mean index doesn't rise from 656 nm to 486, where it is 2.31 and 2.28, so it has no Abbe number.", "Sunlight (AM1.5G) offers 16.3 mA/cm² above the band gap of 1.93 eV, of which a film 500 nm thick on a mirror, with no reflection at its front, absorbs 13.2. With only the radiative loss of a perfect absorber with that gap, a film's efficiency would be 19.8%. That is as uncertain as the absorption near the edge.", "The shift exceeds the gap that it corrects, so the strength of the absorption near the edge is uncertain. Where that absorption is strong, the index is uncertain too, even at long wavelengths. In a magnet one shift for all transitions is crude, and those within an ion's own shell, which colour many such crystals, are missing. Local fields would lower the index and the absorption most for light polarised perpendicular to its layers. In our tests on four layered semiconductors, that index less the one within the layers was 0.2 to 0.6 too high, so a large birefringence may be half the real one, and a small one many times too small or of the wrong sign.", "The remaining notes are on the crystal's structure and ground state.", "The crystal's relaxation began in space group C2/m with 9 atoms in the primitive cell, and didn't keep that symmetry.", "The crystal has moments on Cu, which has no U, and in our tests on such compounds the gap in r²SCAN+U+rVV10 was typically a third of HSE06's."]}, "run_times": {"this_property": ["HSE06 single point with band energies (36 atoms, 8 k-points, bands at 4 k-points, spin-polarised): 1.9 min on 32 vCPUs (Intel Xeon).", "r²SCAN+U+rVV10 single point with independent-particle optics (36 atoms, 192 k-points, 48-point k-mesh for the optics, 392 bands, k·p interpolation between the k-points, spin-polarised): 11 min on 16 vCPUs (Intel Xeon).", "r²SCAN+U+rVV10 single point with independent-particle optics (36 atoms, 192 k-points, 1 k-point for the optics, 93 empty bands, spin-polarised): 6.1 min on 32 vCPUs (Intel Xeon).", "Together these used 7.1 vCPU-hours."]}}